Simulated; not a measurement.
{"formula": "FePd6Bi", "space_group": "Fm-3m", "property": "magnetocrystalline anisotropy and orbital moments", "method": {"name": "r²SCAN with spin–orbit coupling, in the projected form, by second variation, summed by tetrahedra", "program": "dft", "known_error": "On 20 ferromagnetic metals in our tests, given their measured structures and orders, it had the measured easy direction for 16 and the anisotropy constant within a factor of two for 10, but another order can reverse its sign. r²SCAN has no unique form for spins that can tilt. On 60 random magnets with small cells, in the DFT code but with smearing, older PAW data and coarser k-meshes, the spin–orbit part in its multicollinear form, which we trust less, differed from the projected form's by a median of 21%, and had the other sign for 6. In the projected form, second variation came within 10% of self-consistent runs for 56 of the 58 of those that had both."}, "notes": ["In the calculated order, spins are opposed in half of the Fe–Fe pairs at 5.63 Å and in all at 7.97 Å. The real crystal's pattern can be another.", "The anisotropy is for 0 K, and includes the dipolar energy. We haven't tested the orbital moments against measurements.", "The remaining notes are on the crystal's structure and ground state.", "r²SCAN puts the magnetic metals Cr, Fe and Co too low in energy beside many of their compounds, so one that has been made can seem unstable, most of all where that element is among its competing phases.", "r²SCAN can give a metal moments that are too large, or that the real one lacks, and can choose the wrong order."], "caution": "Some of these results are doubtful; see the notes after them.", "structure": {"cell": {"a": 7.967}, "sites": [["Fe", "4a", 0, 0, 0], ["Pd", "24d", 0, 0.25, 0.25], ["Bi", "4b", 0.5, 0.5, 0.5]], "relaxed_in": "r²SCAN", "starting_structure": "a calculated one, made by putting other elements into a structure from the Materials Project or the Crystallography Open Database and relaxing it with the learned potential PET-OMat"}, "values": {"anisotropy_constant_MJ_per_m3": -0.15, "anisotropy_energy_meV_per_magnetic_atom": -0.12, "easy_plane_at_right_angles_to": "[1 1 −1]", "direction_is_clear_of_the_k_point_error": true, "orbital_moments_μB": {"spins along [1 1 −1]": {"Fe": 0.075, "Pd": 0.02}, "spins along [1 −1 0]": {"Fe": 0.061, "Pd": 0.013}}}, "ground_state": {"method": "r²SCAN", "program": "dft", "energy_above_hull_meV_per_atom": 41, "magnetic_order": "antiferromagnetic"}, "notes_on_the_results": {"notes": ["Spin–orbit coupling is added to the collinear state by second variation. In r²SCAN the spin moments within atomic spheres are Fe ±3.61; Pd ±0.11 and 0.00 μB.", "The spins lie in the plane at right angles to [1 1 −1]. Along [1 1 −1] they cost 0.120 meV per magnetic atom more, so K = −0.152 MJ/m³, to within about 0.038 from the k-points and how they are summed. The order has less symmetry than the crystal, and this is for the domain whose spins are reversed by the shortest step along [110] and kept by that along [011].", "In meV per magnetic atom, the energy along [1 −1 0] less that along [1 1 −1] is made of −0.015 from spin–orbit coupling in second variation with smearing, −0.060 from removing the smearing and −0.045 from the dipolar fields between the atoms (without a sample's shape). Half the change in each element's spin–orbit energy is Fe +0.123, Pd +0.082, Bi −0.185. That splits what two elements cause together equally between them, and would add up to the first part if second order were exact. The shares leave out what removing the smearing adds, so they are at best a rough guide to which element causes the anisotropy.", "Orbital moments are means over a site's atoms, projected on orthogonalised (Löwdin) atomic orbitals, in second variation, and positive where parallel to the atom's spin.", "The elements' parts nearly cancel, so second variation may be far off a self-consistent result.", "The dipolar part is summed over the spin density of the run without spin–orbit coupling. It leaves out each atom's field on itself, taking an atom to be all the points that lie nearest to it.", "In its projected form, r²SCAN sees the spin density only along the direction that is being tested, so a tilt of the spins away from that direction has no exchange field.", "By the DFT code's own check, second variation's spin–orbit part may be off even in sign, through terms of higher order in the coupling or too coarse a k-mesh.", "The finest k-mesh has 5,292 points. The directions' energies are summed on it by tetrahedra, which have no smearing but converge more slowly with the k-mesh. The density, the spin and orbital moments and the elements' shares have a Gaussian smearing of 0.1 eV. The PAW data and the cutoff, of 561 eV, are the defaults of the DFT code."]}, "run_times": {"this_property": ["r²SCAN single point (16 atoms, 196 k-points, spin-polarised): 30 s on 8 vCPUs (Intel Xeon).", "NumPy and SciPy, dipolar sum over the spin density: 8 s on 8 vCPUs (Intel Xeon).", "r²SCAN single point with force-theorem magnetic anisotropy, continued from the converged state, 2 runs (16 atoms, 196 k-points, spin-polarised): 4.7 min (1,568-point k-mesh for the non-self-consistent bands) and 12 min (5,292-point k-mesh for the non-self-consistent bands) on 8 vCPUs (Intel Xeon).", "Together these used 2.3 vCPU-hours."]}}